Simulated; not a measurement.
{"formula": "ZrSe3", "space_group": "Cmcm", "property": "one free layer's structure and bands, and the energy to peel it off the crystal", "method": {"name": "r²SCAN+rVV10, with HSE06 for the gap that is marked so", "program": "dft", "known_error": "In our tests its exfoliation energies lay within the wide scatter of measurements for three crystals and 35% under the one measurement for a fourth, the gaps of 11 monolayers were on average a fifth narrower than tunnelling spectra give on a substrate (which itself narrows them), and the ionisation energies of three dichalcogenides were within 0.15 eV of the usual values on a substrate, so that with the narrow gaps their affinities came out 0.4 to 0.6 eV too large, while wide-gap BN's ionisation energy was 1.5 eV too small. Those tests were all without HSE06."}, "notes": ["X lies along the layer's a, and Y along its b.", "The layer's values leave out spin–orbit coupling.", "The shortest contact between the crystal's layers is Se–Se.", "The layer was relaxed with about 14 Å of vacuum between its images, keeping its symmetry, and wasn't tested for distortions or unstable vibrations. Its cell is converged to about 0.3% by its stress, with any steps made between relaxations in fixed cells.", "The space group and the ground state are the bulk crystal's, as are the sizes of the errors in the later notes, though their warnings about the method hold for the layer too."], "caution": "Some of these results are doubtful; see the notes after them.", "values": {"exfoliation_energy_meV_per_Å2": 18.1, "exfoliation_energy_meV_per_atom": 46, "exfoliation_energy_from_a_better_stacking_meV_per_Å2": 20.5, "layer_band_gap_eV": 0.85, "layer_gap_is_direct": false, "layer_least_direct_gap_eV": 1.01, "layer_valence_top_at": "a point 0.2 of the way from Γ to Y", "layer_conduction_bottom_at": "a point near Y", "layer_band_gap_hse06_eV": 1.3, "layer_ionisation_energy_eV": 5.64, "layer_electron_affinity_eV": 4.79, "layer_magnetic_order": "none", "layer_thickness_between_outermost_nuclei_Å": 6.21, "layer_strain_when_freed_percent": {"least": 0.0, "greatest": 0.2}, "layer_spacing_in_the_crystal_Å": 9.57, "shortest_contact_between_layers_Å": 3.85}, "structure": {"free_layer": {"layer_group_in_its_standard_setting": "pmmn", "cell": {"a": 3.761, "b": 5.449, "gamma": 90.0}, "columns": ["element", "x", "y", "height_Å"], "atoms": [["Zr", 0.25, 0.75, -1.473], ["Zr", 0.75, 0.25, 1.473], ["Se", 0.75, 0.5346, -3.103], ["Se", 0.75, 0.9654, -3.103], ["Se", 0.25, 0.25, -0.511], ["Se", 0.75, 0.75, 0.511], ["Se", 0.25, 0.0346, 3.103], ["Se", 0.25, 0.4654, 3.103]], "relaxed_in": "r²SCAN+rVV10"}, "bulk_crystal": {"cell": {"a": 5.436, "b": 19.131, "c": 3.763}, "sites": [["Zr", "4c", 0, 0.173, 0.25], ["Se", "4c", 0, 0.7232, 0.25], ["Se", "8g", 0.2162, 0.9121, 0.25]], "relaxed_in": "r²SCAN+rVV10", "starting_structure": "a calculated one from the Alexandria database"}}, "ground_state": {"method": "r²SCAN+rVV10", "program": "dft", "energy_above_hull_meV_per_atom": 6, "magnetic_order": "none"}, "notes_on_the_results": {"notes": ["By an estimate from runs of rigid layers, the crystal would gain 2.4 meV/Å² by sliding its layers to another stacking.", "Where the edges lie is less sure than the gap, since other valleys may come close.", "In HSE06, by the DFT code, at the same positions and without spin–orbit coupling, the layer's gap is 1.30 eV, direct or nearly so. The crystal's gap in HSE06 is 1.00 eV.", "The remaining notes are on the crystal's structure and ground state.", "The crystal lies 6 meV per atom above another structure of this formula, a measured one (COD 1538873) in space group P2_1/m.", "At its size, the gap in r²SCAN+rVV10 is typically 20 to 40% too narrow, by our tests, and can be under half the real one."]}, "run_times": {"this_property": ["r²SCAN+rVV10 single point, 12 runs (8 atoms): from 13 s (48 k-points, cell with vacuum) to 26 s (192 k-points) on 4 vCPUs (AMD EPYC), summing to 3.8 min.", "r²SCAN+rVV10 single point, 12 runs (8 atoms, 192 k-points): 7 to 10 s each on 16 vCPUs, summing to 1.7 min.", "r²SCAN+rVV10 relaxation in a fixed cell, 4 runs (8 atoms, 48 k-points, cell with vacuum): from 8 s (5 steps) to 12 s (4 steps) on 16 vCPUs, summing to 37 s.", "r²SCAN+rVV10 single point with band energies, 2 runs (8 atoms, 48 k-points, cell with vacuum): 8 s (bands at 46 k-points) and 9 s (bands at 83 k-points) on 16 vCPUs (AMD EPYC).", "r²SCAN+rVV10 single point with band energies, 4 runs (8 atoms, 48 k-points, cell with vacuum): from 16 s (bands at 17 k-points) to 21 s (bands at 18 k-points) on 4 vCPUs, summing to 72 s.", "HSE06 single point with band energies (8 atoms, 50 k-points, bands at 6 k-points): 25 s on 32 vCPUs (AMD EPYC).", "HSE06 single point with band energies (8 atoms, 105 k-points, bands at 4 k-points): 33 s on 16 vCPUs (AMD EPYC).", "Together these used 84 vCPU-minutes."]}}